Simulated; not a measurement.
{"formula": "K2Np3TiO12", "space_group": "R-3m", "property": "relaxed structure and formation energy", "method": {"name": "r²SCAN", "program": "dft", "known_error": "On compounds of Pa to Cm in our tests, with or without rVV10, it missed over 50 measured formation enthalpies by 0.07 to 0.08 eV per atom and 147 volumes by 2.2% on average."}, "notes": ["A learned potential took the relaxation's first steps, and DFT finished it. No distortion of lower symmetry was looked for, except any that an order of spins or orbitals brings, so the crystal may be unstable against one.", "The values with spin–orbit coupling rest on a further run, with no atom moved and the spins started along c. All the others leave it out. With Pa to Cm we haven't tested the coupling's effect on the formation energy against measurement, and it can differ much between functionals and between programs.", "The hull is built from a list of measured and predicted phases of these elements, in the same method. Most of those were relaxed by a learned potential and then loosely by DFT, which in a few left the potential's cell as it was.", "In our tests the cohesive energies of 22 transition metals missed by 0.4 eV per atom on average, and a compound carries its elements' errors in proportion.", "In our tests the cohesive energies of Th to Cm missed by up to 1 eV per atom.", "A label such as O1 counts that element's sites, in the structure's order.", "The formation energy is relative to bcc K, α-Np, ω-Ti (lower in r²SCAN than its usual form) and O₂ molecules.", "Our list of phases has no other structure of this formula, so none was compared.", "A partly filled 5f shell has several states in r²SCAN, and a calculation can end in one that is up to 0.1 eV per atom above the lowest, with another gap and another ranking of the magnetic orders.", "The moments on neptunium are the spins alone, without the orbital moment, which opposes the spin and is usually as large or larger. The real moments on neptunium, and their order, may be quite different, or they may vanish.", "Neptunium has no stable isotope, so this crystal is radioactive.", "Its gap is called direct or indirect in the zone of the magnetic cell, which is twice as large as the crystal's primitive cell and folds its bands. r²SCAN puts the filled 5f levels of neptunium too high and the empty ones too low, so the real gap may be much wider than r²SCAN's, as it was by 1.5 to 2 eV in our tests of three dioxides.", "With spin–orbit coupling a gap in r²SCAN is usually too narrow, so it needn't be nearer the real one than the gap without.", "r²SCAN can choose the wrong magnetic order, or give one to a crystal that really has none."], "caution": "Some of these results are doubtful; see the notes after them.", "values": {"formation_energy_eV_per_atom": -2.912, "energy_above_hull_meV_per_atom": 71, "cohesive_energy_eV_per_atom": 5.89, "band_gap_eV": 1.69, "gap_is_direct": true, "least_direct_gap_eV": 1.69, "density_g_per_cm3": 5.54, "volume_Å3_per_atom": 17.14, "magnetic_order": "antiferromagnetic", "kind_of_order_is_decided_in_this_method": false, "net_moment_μB_per_formula_unit": 0.0, "formation_energy_with_spin_orbit_eV_per_atom": -2.962, "band_gap_with_spin_orbit_eV": 1.34, "dimensions_of_bonding": 3, "is_polar": false, "nearest_neighbours_Å": {"Ti–O": 1.95, "Np–O": 1.97, "K–O": 3.2}, "neighbours": {"K": "9 O (3 at 3.20, 3 at 3.25 and 3 at 3.45 Å) [6 more O at 4.00 Å]", "Np": "6 O (2 at 1.97 and 4 at 2.10 Å) [NpO₆ octahedron]", "Ti": "6 O at 1.95 Å [TiO₆ octahedron]", "O1": "1 Ti at 1.95 Å, 1 Np at 1.97 Å and 1 K at 3.20 Å", "O2": "2 Np at 2.10 Å (135° apart) and 2 K at 3.25 and 3.45 Å"}, "shortest_distances_of_other_pairs_Å": {"Np–Ti": 3.71, "Np–Np": 3.88, "K–Np": 3.99}, "lowest_mixture_of_other_formulas": [{"formula": "K2Np2O7", "space_group": "Imma", "share_of_atoms": 0.611, "formation_energy_eV_per_atom": -2.895, "structure_is_from": "Alexandria"}, {"formula": "NpO3", "space_group": "I4/mcm", "share_of_atoms": 0.222, "formation_energy_eV_per_atom": -2.971, "structure_is_by_analogy": true}, {"formula": "TiO2", "space_group": "I4_1/amd", "share_of_atoms": 0.167, "formation_energy_eV_per_atom": -3.326, "structure_is_from": "the Materials Project"}], "energy_above_that_mixture_meV_per_atom": 71}, "structure": {"cell": {"a": 7.77, "c": 17.703}, "sites": [["K", "6c", 0, 0, 0.3532], ["Np", "9d", 0.5, 0, 0.5], ["Ti", "3a", 0, 0, 0], ["O", "18h", 0.1207, 0.8793, 0.9392], ["O", "18h", 0.1274, 0.8726, 0.197]], "relaxed_in": "r²SCAN", "before_relaxation": {"source": "a calculated one from the Alexandria database", "space_group": "R-3m", "cell": {"a": 7.812, "c": 17.899}, "sites": [["K", "6c", 0, 0, 0.3652], ["Np", "9d", 0.5, 0, 0.5], ["Ti", "3a", 0, 0, 0], ["O", "18h", 0.121, 0.879, 0.9391], ["O", "18h", 0.1288, 0.8712, 0.1956]]}}, "notes_on_the_results": {"notes": ["Through its 6 O, Np shares corners with 4 Np (Np–O–Np 135°) and 2 Ti. Through its 6 O, Ti shares corners with 6 Np. That count leaves out K.", "The TiO₂ in the mixture lies 14 meV per atom below its usual form, which is in space group P4_2/mnm (COD 9001681).", "The magnetic order is undecided, since the lowest states are too close to rank with confidence.", "Its band edges weren't searched for again with spin–orbit coupling, so its gap with that may be too wide."]}, "run_times": {"relaxation_and_ground_state": ["The learned potential PET-OMat, first guess at the structure, which DFT may not use (18 atoms): 11 s on 4 vCPUs (AMD EPYC).", "r²SCAN single point, 6 runs: from 13 s (18 atoms, 3×3×3 k-mesh, light settings) to 35 s (18 atoms, 3×3×3 k-mesh, spin-polarised, light settings) on 4 vCPUs (Intel Xeon), summing to 2.9 min.", "r²SCAN single point, 13 runs (spin-polarised): from 24 s (36 atoms, 16 k-points, light settings) to 1.9 min (36 atoms, 98 k-points) on 16 vCPUs (Intel Xeon), summing to 10 min.", "r²SCAN relaxation (18 atoms, 3×3×3 k-mesh, spin-polarised, 8 steps): 60 s on 16 vCPUs (Intel Xeon).", "r²SCAN single point with band energies, 3 runs (36 atoms, spin-polarised): from 89 s (16 k-points, bands at 9 k-points) to 3.4 min (98 k-points, bands at 55 k-points) on 16 vCPUs (Intel Xeon), summing to 7.4 min.", "r²SCAN+SOC single point with band energies (36 atoms, 16 k-points, bands at 9 k-points): 11 min on 16 vCPUs (Intel Xeon).", "Together these used 8.0 vCPU-hours."]}}